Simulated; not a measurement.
{"formula": "LaWFe11", "space_group": "Imm2", "property": "magnetic moments under pressure", "method": {"name": "r²SCAN, from cells of slightly less and more volume with the shape and atoms relaxed, at 0 K", "program": "dft", "known_error": "In our tests of r²SCAN on three strongly magnetic metals, the net moment's fall with pressure was within 12% of the measured one in two of them, but three times too small in YFe₂, and in 29 crystals whose d ln m/d ln V was 1 or more, another meta-GGA found no magnetic order in half, and typically differed by a factor of two in the rest."}, "notes": ["The values leave out spin–orbit coupling.", "The remaining notes are on the crystal's structure and ground state.", "r²SCAN puts the magnetic metals Cr, Fe and Co too low in energy beside many of their compounds, so one that has been made can seem unstable, most of all where that element is among its competing phases.", "The magnetic orders were compared without spin–orbit coupling, which is strong on W, and can change which is lowest.", "r²SCAN can give a metal moments that are too large, or that the real one lacks, and can choose the wrong order."], "values": {"log_moment_slope_with_log_volume": 0.71, "hydrostatic_bulk_modulus_GPa": 134}, "structure": {"cell": {"a": 4.777, "b": 8.656, "c": 8.705}, "sites": [["La", "2a", 0, 0, 0], ["W", "2a", 0, 0, 0.3716], ["Fe", "2a", 0, 0, 0.6486], ["Fe", "2b", 0, 0.5, 0.267], ["Fe", "2b", 0, 0.5, 0.7436], ["Fe", "4d", 0, 0.2739, 0.5099], ["Fe", "4d", 0, 0.3587, 0.0086], ["Fe", "8e", 0.2489, 0.2494, 0.7566]], "relaxed_in": "r²SCAN", "starting_structure": "a guess, made by putting other elements into another crystal's structure, and relaxing or resizing it with learned potentials"}, "ground_state": {"method": "r²SCAN", "program": "dft", "energy_above_hull_meV_per_atom": 117, "magnetic_order": "ferrimagnetic"}, "notes_on_the_results": {"notes": ["With 2% less and more volume (steps of 0.02 in ln V), and the shape and atoms relaxed, in the same magnetic order, the pressure changes by +2.77 and −2.57 GPa, which is a bulk modulus of 134 GPa. Each 1% of volume changes a by 0.29%, b by 0.37% and c by 0.34%.", "The integral of the spin density's size, which is 2.59 μB per atom, changes by −1.45% when squeezed and by +1.38% when stretched, so d ln m/d ln V is 0.71. The net moment changes by −0.341 and +0.312 μB per formula unit."]}, "run_times": {"this_property": ["r²SCAN relaxation in a fixed cell, 6 runs (13 atoms, 540 k-points, spin-polarised): from 38 s (2 steps) to 2.5 min (4 steps) on 16 vCPUs, summing to 9.2 min."]}}